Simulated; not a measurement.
{"material": "amorphous Ta₈₂Nb₁₈ oxide", "family": "optical oxide films and glasses", "design": {"base": "Ta", "second": "Nb", "second_percent": 18, "third": null, "third_percent": 0, "fourth": null, "fourth_percent": 0}, "nominal_atomic_percent": {"Nb": 5.14, "O": 71.43, "Ta": 23.43}, "method": "One cell of this glass, which learned potentials quenched from the melt and DFT then relaxed. One cell's values scatter about the glass's. Springs kept the hot anions from pairing. So fast a quench leaves more disorder than a real glass has, and the composition may really crystallise or unmix. VASP then calculated the cells in r²SCAN+rVV10 at one k-point, without spin. A cell counts as relaxed if no force is over 0.15 eV/Å. A learned potential proposes how the ions follow a strain or a field, and directions in which it slides are pinned. That can leave one cell's modulus a fifth too high. The moduli are Voigt's averages, an upper bound. Neighbours are counted within 1.32 times the cation's usual distance to its three nearest anions, and their means are over the cations. The mean bond length averages each kind of bond's median. The formation energy is from the elements' crystals and molecules, whose runs had their own cutoff and k-meshes, with no correction. The electrons' responses are plain r²SCAN's. The spectrum is of independent electrons on a finer mesh, with the empty bands raised by HSE06's shift. Tauc's line is fitted where α is 30,000 to 200,000 per cm, and no gap is given where it ends well below the cells' lowest transitions. The index is at 633 nm, from ε∞ in a finite field, with that spectrum's dispersion.", "check_against_measurements": {"summary": "Against measurements on dense films and bulk glasses of oxides and oxynitrides, this method's mean error, and its root-mean-square error in a change, were: density 1% low and 5% (45 cases); Young's modulus 18% low and 21% (29 cases); index 1% high and 3% (34 cases); dielectric constant κ 3% low and 37% (76 cases); Tauc gap 13% low and 23% (31 cases, and 1 with no value). Over amorphous materials of all sorts, they were 1% high and 2% for 50 bond lengths, and 1% high and 13% for 53 coordination numbers. No formation energy or thermal conductivity was compared.", "properties": {"density": {"bar": "met", "least_change_taken_as_resolved": "12%"}, "Young's modulus": {"bar": "missed, with an error in a change of 21% (23% among films), against a bar of 11% and 64% for predicting no change", "least_change_taken_as_resolved": "26%"}, "refractive index": {"bar": "missed, with an error in a change of 4.1% among films, against a bar of 3.5% and 19% for predicting no change", "least_change_taken_as_resolved": "7%"}, "dielectric constant κ": {"bar": "missed, with an error in a change of 37% (45% among films), against a bar of 15% and 90% for predicting no change", "least_change_taken_as_resolved": "57%"}, "Tauc gap": {"bar": "missed, with an error in a change of 23%, against a bar of 9% and 39% for predicting no change", "least_change_taken_as_resolved": "26%"}, "mean bond length": {"bar": "missed, with an error in a change of 2.7% among films, against a bar of 2% and 22% for predicting no change", "least_change_taken_as_resolved": "4%"}, "mean coordination number": {"bar": "missed, with an error in a change of 13% (15% among films), against a bar of 10% and 69% for predicting no change", "least_change_taken_as_resolved": "17%"}}}, "atoms_in_the_cell": {"Nb": 5, "O": 70, "Ta": 23}, "density_g_per_cm3": 6.698, "youngs_modulus_gpa": 81.213, "mean_coordination": 5.429, "mean_bond_length_angstrom": 1.95, "formation_energy_ev_per_atom": -2.979, "static_dielectric_constant": 18.421, "refractive_index": 2.085, "tauc_gap_ev": 4.394, "bulk_modulus_gpa": 59.213, "shear_modulus_gpa": 31.938, "electronic_dielectric_constant": 4.156, "hse06_gap_between_levels_at_gamma_ev": 4.38, "failures": [], "structure_from_the_learned_potential": {"cubic_cell_side_angstrom": 11.329, "positions_angstrom": {"Nb": [[7.052, 3.375, 1.802], [6.162, 11.256, 0.81], [8.902, 7.029, 2.233], [8.678, 4.418, 4.919], [0.373, 0.47, 7.46]], "O": [[2.984, 4.485, 4.572], [8.365, 9.26, 9.486], [8.525, 5.132, 1.194], [10.294, 10.453, 8.218], [3.248, 6.064, 2.429], [4.362, 4.054, 9.522], [5.725, 4.522, 2.56], [7.595, 5.699, 5.832], [1.536, 10.849, 0.013], [8.407, 7.685, 0.21], [6.333, 2.544, 8.355], [8.974, 5.975, 3.703], [8.541, 8.704, 3.256], [9.688, 10.3, 5.661], [10.219, 5.954, 10.49], [6.603, 7.05, 1.904], [6.22, 5.324, 8.013], [11.121, 3.321, 11.321], [3.948, 3.129, 7.065], [9.887, 0.511, 10.435], [0.751, 5.772, 3.805], [8.322, 11.148, 1.455], [10.184, 1.558, 7.24], [2.32, 2.116, 11.018], [6.563, 1.66, 1.919], [1.177, 1.059, 5.861], [2.17, 7.989, 3.847], [5.637, 8.034, 7.474], [2.931, 9.761, 9.594], [3.535, 6.218, 7.965], [4.848, 7.813, 10.22], [10.111, 1.308, 4.556], [8.241, 6.82, 8.751], [4.382, 2.44, 3.403], [3.214, 8.669, 6.949], [4.488, 0.314, 0.029], [6.454, 5.835, 10.619], [10.939, 8.828, 10.681], [0.253, 7.984, 5.686], [10.612, 7.697, 8.285], [5.214, 11.02, 2.632], [10.678, 7.245, 1.993], [2.438, 0.689, 3.29], [7.941, 0.268, 7.532], [3.57, 10.236, 5.027], [1.799, 4.432, 9.585], [6.214, 9.45, 0.531], [1.874, 8.326, 1.173], [6.346, 3.364, 0.022], [8.017, 2.812, 5.889], [8.854, 2.617, 0.874], [5.291, 10.82, 7.537], [1.202, 5.548, 0.884], [0.763, 10.332, 4.226], [8.236, 3.494, 3.366], [8.53, 8.246, 6.386], [1.359, 0.862, 8.91], [2.027, 7.473, 9.761], [7.639, 0.007, 4.746], [6.231, 9.061, 5.115], [5.06, 1.065, 5.568], [8.354, 3.941, 9.707], [2.853, 3.663, 1.501], [0.912, 9.967, 6.916], [11.106, 0.807, 2.109], [10.439, 4.339, 5.451], [7.143, 0.316, 10.425], [1.553, 4.412, 6.834], [3.876, 1.112, 8.797], [0.925, 2.868, 3.887]], "Ta": [[4.867, 9.532, 6.355], [1.457, 9.03, 10.866], [4.219, 0.646, 3.861], [9.456, 4.325, 11.097], [1.531, 6.791, 2.35], [8.795, 1.126, 5.905], [6.235, 4.14, 9.621], [7.104, 6.774, 7.317], [8.533, 11.071, 9.24], [10.47, 8.924, 6.876], [5.027, 1.607, 7.435], [0.598, 0.946, 3.9], [3.594, 7.962, 8.882], [6.466, 7.499, 0.179], [3.875, 4.251, 2.924], [1.586, 3.883, 0.028], [3.017, 4.463, 8.108], [9.599, 7.665, 9.903], [2.857, 0.512, 10.304], [1.069, 4.362, 4.977], [8.078, 9.507, 4.854], [1.791, 9.157, 5.204], [9.646, 0.909, 0.926]]}}, "structure_relaxed_by_dft": {"cubic_cell_side_angstrom": 11.252, "positions_angstrom": {"Nb": [[7.051, 3.399, 1.843], [6.158, 11.238, 0.78], [8.865, 6.978, 2.209], [8.616, 4.431, 4.915], [0.321, 0.492, 7.393]], "O": [[2.965, 4.449, 4.648], [8.229, 9.253, 9.436], [8.541, 5.119, 1.217], [10.13, 10.379, 8.089], [3.208, 5.963, 2.53], [4.428, 4.036, 9.485], [5.756, 4.499, 2.741], [7.424, 5.703, 5.717], [1.572, 10.63, 0.091], [8.366, 7.669, 0.231], [6.401, 2.476, 8.437], [8.957, 5.983, 3.723], [8.429, 8.673, 3.153], [9.564, 10.277, 5.551], [10.156, 5.957, 10.396], [6.529, 6.978, 1.895], [6.179, 5.306, 7.939], [11.077, 3.223, 11.163], [4.136, 3.042, 6.972], [9.801, 0.559, 10.238], [0.736, 5.736, 3.911], [8.29, 11.104, 1.386], [9.996, 1.534, 7.218], [2.174, 1.918, 11.126], [6.529, 1.679, 1.936], [1.126, 1.132, 5.821], [2.087, 7.996, 3.73], [5.508, 8.054, 7.418], [2.922, 9.684, 9.475], [3.544, 6.133, 7.809], [4.783, 7.729, 10.146], [10.027, 1.376, 4.499], [8.159, 6.831, 8.61], [4.425, 2.413, 3.684], [3.171, 8.692, 6.796], [4.474, 0.311, 0.003], [6.53, 5.86, 10.496], [10.85, 8.773, 10.57], [0.212, 7.911, 5.613], [10.525, 7.662, 8.191], [5.159, 10.941, 2.573], [10.653, 7.21, 1.993], [2.426, 0.735, 3.187], [7.692, 0.257, 7.354], [3.428, 10.19, 4.891], [1.94, 4.325, 9.576], [6.209, 9.429, 0.518], [1.944, 8.03, 1.032], [6.334, 3.474, 0.098], [7.85, 2.831, 5.845], [8.791, 2.618, 0.857], [5.161, 10.672, 7.86], [1.115, 5.297, 1.045], [0.718, 10.31, 4.191], [8.318, 3.491, 3.347], [8.408, 8.231, 6.288], [1.346, 0.783, 8.857], [2.008, 7.393, 9.51], [7.546, 0.095, 4.559], [6.129, 9.112, 5.128], [4.999, 0.564, 5.708], [8.379, 3.907, 9.622], [3.093, 3.609, 1.441], [0.833, 9.928, 6.827], [11.047, 0.808, 2.039], [10.344, 4.302, 5.533], [7.075, 0.39, 10.308], [1.569, 4.196, 6.891], [3.835, 1.304, 8.855], [0.913, 2.891, 3.796]], "Ta": [[4.783, 9.74, 6.311], [1.462, 8.847, 10.723], [4.168, 0.58, 3.833], [9.482, 4.298, 11.02], [1.469, 6.677, 2.376], [8.673, 1.162, 5.797], [6.302, 4.154, 9.558], [6.973, 6.798, 7.2], [8.416, 11.045, 9.074], [10.318, 8.853, 6.772], [5.115, 1.486, 7.548], [0.575, 0.958, 3.819], [3.634, 7.908, 8.707], [6.409, 7.49, 0.183], [3.906, 4.201, 3.006], [1.672, 3.752, 0.068], [3.129, 4.345, 8.026], [9.477, 7.645, 9.803], [2.811, 0.414, 10.26], [1.063, 4.279, 5.027], [7.963, 9.514, 4.734], [1.745, 9.085, 5.161], [9.614, 0.931, 0.822]]}}, "run_times": ["melt and quench on the learned potential PET-MAD-S 1.6 (with VASP's single points, to correct its pressure), 6 runs (98 atoms): 8,027 to 9,165 s each on 4 vCPUs (AMD EPYC).", "r²SCAN+rVV10 relaxation in VASP, 6 runs (98 atoms): 529 to 2,122 s each on 16 vCPUs (AMD EPYC, Intel Xeon).", "r²SCAN response to a field in VASP, 4 runs (98 atoms): 1,409 to 6,591 s each on 16 vCPUs (AMD EPYC, Intel Xeon).", "r²SCAN+rVV10 force constants in VASP, 4 runs (98 atoms): 693 to 2,460 s each on 16 vCPUs (AMD EPYC, Intel Xeon).", "r²SCAN+rVV10 elastic constants in VASP, 6 runs (98 atoms): 886 to 1,579 s each on 16 vCPUs (AMD EPYC).", "HSE06 levels in VASP, 4 runs (98 atoms): 266 to 953 s each on 16 vCPUs (AMD EPYC, Intel Xeon).", "r²SCAN optical spectrum in VASP, 4 runs (98 atoms): 605 to 1,630 s each on 16 vCPUs (AMD EPYC, Intel Xeon)."]}